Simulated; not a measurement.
{"formula": "LaSn2Sb", "space_group": "P4/mmm", "property": "relaxed structure and formation energy", "method": {"name": "r²SCAN+rVV10", "program": "dft"}, "notes": ["A learned potential took the relaxation's first steps, and DFT finished it. No distortion of lower symmetry was looked for, except any that an order of spins or orbitals brings, so the crystal may be unstable against one.", "The values with spin–orbit coupling rest on a further run, with no atom moved. All the others leave it out.", "The hull is built from a list of measured and predicted phases of these elements, in the same method. Most of those were relaxed by a learned potential and then loosely by DFT, which in a few left the potential's cell as it was.", "The states at the Fermi level are averaged over about 0.1 eV.", "The formation energy is relative to double hcp La, grey Sn and rhombohedral Sb.", "Our list of phases has no other structure of this formula, so none was compared."], "values": {"formation_energy_eV_per_atom": -0.641, "energy_above_hull_meV_per_atom": 118, "cohesive_energy_eV_per_atom": 4.13, "band_gap_eV": 0.0, "states_at_fermi_level_per_eV_per_atom": 0.59, "unenhanced_sommerfeld_coefficient_mJ_per_K2_per_mol_of_atoms": 1.4, "density_g_per_cm3": 7.51, "volume_Å3_per_atom": 27.52, "magnetic_order": "none", "formation_energy_with_spin_orbit_eV_per_atom": -0.643, "band_gap_with_spin_orbit_eV": 0.0, "states_at_fermi_level_with_spin_orbit_per_eV_per_atom": 0.56, "dimensions_of_bonding": 3, "is_polar": false, "nearest_neighbours_Å": {"La–Sb": 3.31, "Sn–Sn": 3.31}, "neighbours": {"La": "4 Sb at 3.31 Å and 8 Sn at 3.44 Å [cuboctahedron]", "Sn": "4 Sn at 3.31 Å, 4 La at 3.44 Å and 4 Sb at 3.44 Å", "Sb": "4 La at 3.31 Å and 8 Sn at 3.44 Å [cuboctahedron]"}, "lowest_mixture_of_other_formulas": [{"formula": "LaSb", "space_group": "Fm-3m", "share_of_atoms": 0.5, "formation_energy_eV_per_atom": -1.52, "structure_is_from": "the Materials Project"}, {"formula": "Sn", "share_of_atoms": 0.5}], "energy_above_that_mixture_meV_per_atom": 118}, "structure": {"cell": {"a": 4.676, "c": 5.035}, "sites": [["La", "1a", 0, 0, 0], ["Sn", "2e", 0, 0.5, 0.5], ["Sb", "1c", 0.5, 0.5, 0]], "relaxed_in": "r²SCAN+rVV10", "before_relaxation": {"source": "a calculated one from the Alexandria database", "space_group": "P4/mmm", "cell": {"a": 4.725, "c": 5.009}, "sites": [["La", "1a", 0, 0, 0], ["Sn", "2e", 0, 0.5, 0.5], ["Sb", "1c", 0.5, 0.5, 0]]}}, "notes_on_the_results": {"notes": ["No lower state came from starting with parallel or opposed spins."], "on_the_method": {"known_error": "On compounds with a large volume per atom in our tests, it missed measured formation enthalpies by 0.06 eV per atom and volumes by 1.7% on average. Its competing phases and elements may have used any of our builds. Put on one zero, their energies agreed within 0.13 meV per atom in nine of ten, but about one magnetic run in fifty ended in another state."}}, "run_times": {"relaxation_and_ground_state": ["The learned potential PET-MAD, first guess at the structure, which DFT may not use (4 atoms): 16 s on 4 vCPUs (Intel Xeon).", "r²SCAN+rVV10 single point, 9 runs: from 5 s (4 atoms, 5×5×5 k-mesh, spin-polarised) to 12 s (8 atoms, 144 k-points, spin-polarised, light settings) on 4 vCPUs (AMD EPYC), summing to 81 s.", "r²SCAN+rVV10 relaxation (4 atoms, 320 k-points, 4 steps): 12 s on 4 vCPUs (AMD EPYC).", "r²SCAN+rVV10 relaxation (4 atoms, 1,764 k-points, 5 steps): 11 s on 16 vCPUs (AMD EPYC).", "r²SCAN+rVV10 single point with band energies (4 atoms, 392 k-points, bands at 193 k-points): 8 s on 4 vCPUs (AMD EPYC).", "r²SCAN+rVV10 single point with density of states (4 atoms, 1,296 k-points): 10 s on 4 vCPUs (AMD EPYC).", "r²SCAN+rVV10+SOC single point with density of states (4 atoms, 1,296 k-points): 12 s on 16 vCPUs (AMD EPYC).", "Together these used 15 vCPU-minutes."]}}